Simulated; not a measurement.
{"formula": "ReBe22", "space_group": "Fd-3m", "property": "relaxed structure and formation energy", "method": {"name": "r²SCAN", "program": "dft", "known_error": "On alloys and other crystals with few anions or none in our tests, it missed measured formation enthalpies by 0.05 eV per atom and volumes by 1.5% on average. Its competing phases and elements may have used one too. Put on one zero, their energies agreed within 0.13 meV per atom in nine of ten, but about one magnetic run in fifty ended in another state."}, "notes": ["A learned potential took the relaxation's first steps, and DFT finished it. No distortion of lower symmetry was looked for, except any that an order of spins or orbitals brings, so the crystal may be unstable against one.", "The values with spin–orbit coupling rest on a further run, with no atom moved. All the others leave it out.", "The hull is built from a list of measured and predicted phases of these elements, in the same method. Most of those were relaxed by a learned potential and then loosely by DFT, which in a few left the potential's cell as it was.", "In our tests the cohesive energies of 22 transition metals missed by 0.4 eV per atom on average, and a compound carries its elements' errors in proportion.", "The states at the Fermi level are averaged over about 0.1 eV.", "A label such as Be1 counts that element's sites, in the structure's order.", "The formation energy is relative to hcp Re and hcp Be.", "Our list of phases has no other structure of this formula, so none was compared."], "structure": {"origin_choice": 2, "cell": {"a": 11.484}, "sites": [["Re", "8a", 0.125, 0.125, 0.125], ["Be", "16c", 0, 0, 0], ["Be", "16d", 0.5, 0.5, 0.5], ["Be", "48f", 0.4898, 0.125, 0.125], ["Be", "96g", 0.0595, 0.0595, 0.3243]], "relaxed_in": "r²SCAN", "before_relaxation": {"source": "a calculated one from the Materials Project", "space_group": "Fd-3m", "origin_choice": 2, "cell": {"a": 11.501}, "sites": [["Re", "8a", 0.125, 0.125, 0.125], ["Be", "16c", 0, 0, 0], ["Be", "16d", 0.5, 0.5, 0.5], ["Be", "48f", 0.4898, 0.125, 0.125], ["Be", "96g", 0.0596, 0.0596, 0.3242]]}}, "values": {"formation_energy_eV_per_atom": -0.069, "energy_above_hull_meV_per_atom": 0, "cohesive_energy_eV_per_atom": 4.03, "band_gap_eV": 0.0, "states_at_fermi_level_per_eV_per_atom": 0.15, "unenhanced_sommerfeld_coefficient_mJ_per_K2_per_mol_of_atoms": 0.35, "density_g_per_cm3": 3.37, "volume_Å3_per_atom": 8.23, "magnetic_order": "none", "formation_energy_with_spin_orbit_eV_per_atom": -0.065, "band_gap_with_spin_orbit_eV": 0.0, "states_at_fermi_level_with_spin_orbit_per_eV_per_atom": 0.15, "dimensions_of_bonding": 3, "is_polar": false, "nearest_neighbours_Å": {"Be–Be": 2.03, "Re–Be": 2.49}, "neighbours": {"Re": "16 Be (4 at 2.49 and 12 at 2.52 Å)", "Be1": "12 Be at 2.45 Å and 2 Re at 2.49 Å", "Be2": "12 Be (6 at 2.03 and 6 at 2.24 Å) [icosahedron]", "Be3": "12 Be at 2.03 to 2.27 Å", "Be4": "11 Be at 2.13 to 2.45 Å and 1 Re at 2.52 Å"}, "lowest_mixture_of_other_formulas": [{"formula": "ReBe12", "space_group": "I4/mmm", "share_of_atoms": 0.565, "formation_energy_eV_per_atom": -0.116, "structure_is_by_analogy": true}, {"formula": "Be", "share_of_atoms": 0.435}], "energy_above_that_mixture_meV_per_atom": -4}, "measured": ["The measured electron–phonon coupling is 0.64, by McMillan's formula from the critical temperature, on a polycrystal (Shang et al., arXiv:1907.01920, 2019).", "Measured: band gap 0 eV (a metal, no gap).", "Measured: density 3.304 g/cm³ (X-ray density)."], "notes_on_the_results": {"notes": ["The relaxed crystal is itself among the listed phases, one from the Materials Project, and the Materials Project or the COD lists a sample in its space group.", "No moments survive from a start with parallel spins."]}, "run_times": {"relaxation_and_ground_state": ["The learned potential PET-MAD, first guess at the structure, which DFT may not use (46 atoms): 12 s on 4 vCPUs (AMD EPYC).", "r²SCAN single point, 2 runs (46 atoms): 6 s (5×5×5 k-mesh, light settings) and 15 s (3×3×3 k-mesh, spin-polarised) on 4 vCPUs (AMD EPYC).", "r²SCAN single point, 2 runs (46 atoms): 6 s (6×6×6 k-mesh) and 9 s (5×5×5 k-mesh, spin-polarised, light settings) on 16 vCPUs (AMD EPYC).", "r²SCAN relaxation (46 atoms, 5×5×5 k-mesh, 5 steps): 6 s on 16 vCPUs (AMD EPYC).", "r²SCAN single point with band energies (46 atoms, 5×5×5 k-mesh, bands at 29 k-points): 9 s on 16 vCPUs (AMD EPYC).", "r²SCAN single point with density of states (46 atoms, 4×4×4 k-mesh, 8×8×8 k-mesh for the density of states): 7 s on 16 vCPUs (AMD EPYC).", "r²SCAN+SOC single point with density of states (46 atoms, 4×4×4 k-mesh, 8×8×8 k-mesh for the density of states): 19 s on 16 vCPUs (AMD EPYC).", "Together these used 17 vCPU-minutes."]}}